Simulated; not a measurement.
{"formula": "Ba2Zn2Sb3", "space_group": "C2/m", "property": "band gap", "method": {"name": "HSE06, without phonons or spin–orbit coupling, but for the values that name the coupling", "program": "dft", "known_error": "In our tests on 27 semiconductors to which it gave under 1 eV, HSE06 missed the measured gap by 0.2 eV on average."}, "notes": ["HSE06's band edges were sought on its k-mesh, at points where the ground state's bands lie at or near their edges, and where its own levels pointed to a narrower gap. So a place that symmetry doesn't fix is usually taken from those bands, and is only rough.", "The change that spin–orbit coupling makes to the gap is from HSE06 made self-consistent with it.", "In our tests on 16 gaps under 4 eV, HSE06 with the coupling was 0.2 eV narrower than measured on average, and it can be 1 eV narrower in an ionic crystal.", "Coordinates of k are in the reciprocal axes of the conventional cell."], "caution": "Some of these results are doubtful; see the notes after them.", "values": {"band_gap_eV": 0.27, "gap_type": "indirect", "valence_top_at": "zone-boundary point k = (0, 0, 0.5)", "conduction_bottom_at": "near k = (0.61, 0, 0)", "least_direct_gap_eV": 0.35, "least_direct_gap_at": "near k = (0.55, 0, 0.08)", "band_gap_with_spin_orbit_eV": 0.2, "least_direct_gap_with_spin_orbit_eV": 0.31}, "structure": {"cell": {"a": 17.961, "b": 4.674, "c": 13.042, "beta": 126.85}, "sites": [["Ba", "4i", 0.103, 0, 0.4417], ["Ba", "4i", 0.2388, 0, 0.8443], ["Zn", "4i", 0.0872, 0, 0.1427], ["Zn", "4i", 0.4621, 0, 0.193], ["Sb", "4i", 0.0996, 0, 0.9449], ["Sb", "4i", 0.3552, 0, 0.7163], ["Sb", "4i", 0.4219, 0, 0.3692]], "relaxed_in": "r²SCAN+rVV10", "starting_structure": "a calculated one, made by putting other elements into a structure from the Materials Project or the Crystallography Open Database and relaxing it with the learned potential PET-OMat"}, "ground_state": {"method": "r²SCAN+rVV10", "program": "dft", "energy_above_hull_meV_per_atom": 20, "band_gap_eV": 0.0, "band_gap_with_spin_orbit_eV": 0.0, "magnetic_order": "none"}, "notes_on_the_results": {"notes": ["At their nearest, the two edges' k-points lie 0.26 Å⁻¹ apart.", "In so narrow a gap the coupling may have inverted the bands, which this calculation doesn't check.", "The remaining notes are on the crystal's structure and ground state.", "The ground state's bands, in r²SCAN+rVV10, touch or overlap only slightly, and that functional can close a real gap."]}, "run_times": {"this_property": ["HSE06 single point with band energies, 3 runs (14 atoms, 40 k-points): from 31 s (bands at 10 k-points) to 34 s (bands at 8 k-points) on 32 vCPUs (AMD EPYC), summing to 99 s.", "HSE06 single point with band energies, 9 runs (14 atoms): from 18 s (16 k-points, bands at 4 k-points) to 55 s (16 k-points, bands at 9 k-points) on 16 vCPUs, summing to 5.1 min.", "HSE06+SOC single point with band energies, 4 runs (14 atoms, 24 k-points): from 2.8 min (bands at 4 k-points) to 6.9 min (bands at 10 k-points) on 16 vCPUs (AMD EPYC), summing to 23 min.", "Together these used 8.4 vCPU-hours."]}}